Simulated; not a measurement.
{"formula": "AuGaS2", "space_group": "Cc", "property": "point defect", "of": {"defect": "Mg on Ga's site"}, "method": {"name": "r²SCAN supercell at one k-point, searched from several starting structures in PBEsol, corrected for its size, and set against HSE06's band edges", "program": "VASP 6.6.1, with our DFT code for the band edges and the permittivity, and pydefect 0.10.1 for the correction", "known_error": "Twenty-four acceptors' levels were 0.26 eV from measured ones on average, and mostly too deep; formation energies were 0.5 eV off for Schottky and Frenkel pairs, nearly all in halides, and a like calculation of neutral oxygen vacancies was 0.8 eV off."}, "notes": ["Charges from +1 to −1 were calculated, in a supercell of 48 atoms whose images lie 10.6 Å apart. There, at one mean-value k-point, away from Γ, VASP relaxed ten defect structures with PBEsol, and then, with r²SCAN, the best at each charge that the defect held. A relaxation stops, often at its first step in the second functional, once it is predicted to gain under 4 meV more in the first or 8 meV in the second, and that gain is counted. One that runs out of steps may have up to 50 meV left. The size correction (after Kumagai and Oba) uses a static permittivity of 8.5 to 10.8 by axis.", "Only the nearest neighbours are listed, so longer bonds may be left out.", "The remaining notes are on the crystal's structure and ground state.", "The gap in r²SCAN is typically 20 to 30% too narrow, by our tests.", "With spin–orbit coupling a gap in r²SCAN is usually too narrow, so it needn't be nearer the real one than the gap without."], "caution": "Some of these results are doubtful; see the notes after them.", "values": {"host_band_gap_eV": 2.15, "stable_charges": [0, -1], "transition_levels": [{"charges": "0/-1", "above_valence_band_eV": 0.07, "below_conduction_band_eV": 2.07, "kind": "shallow acceptor"}], "formation_energy_with_fermi_level_at_valence_band_top_eV": {"0": 1.06, "-1": 1.13}, "formation_energy_with_fermi_level_in_mid_gap_eV": 0.06, "growth_for_these_energies": {"favours_the_defect": "most", "chemical_potentials_from_elements_at_0_K_eV": {"Mg": -3.35, "Ga": -1.78}, "in_equilibrium_with": ["the phases into which the crystal would decompose, in its place", "solid Au₂S from the Materials Project", "solid Ga₂S₃ from the Materials Project", "solid AuS from our own calculations", "solid MgGa₂S₄ from the Materials Project"]}}, "structure": {"cell": {"a": 8.648, "b": 8.611, "c": 6.265, "beta": 131.18}, "sites": [["Au", "4a", 0, 0.0125, 0], ["Ga", "4a", 0.0865, 0.3797, 0.4597], ["S", "4a", 0.1691, 0.38, 0.1793], ["S", "4a", 0.2568, 0.1706, 0.7707]], "relaxed_in": "r²SCAN", "starting_structure": "a calculated one from the Alexandria database"}, "ground_state": {"method": "r²SCAN", "program": "our DFT code", "energy_above_hull_meV_per_atom": 34, "magnetic_order": "none"}, "notes_on_the_results": {"notes": ["Aligned by the mean electrostatic potential, HSE06's valence-band top lies 0.33 eV below r²SCAN's, and its conduction-band bottom 0.09 eV above r²SCAN's, whose gap is 1.72 eV with the supercell's settings. These values leave out spin–orbit coupling, which narrows the ground state's gap by 0.15 eV. Unless it is said below, a deep level stays put while those edges move, so its depth changes by that edge's shift.", "The level (0/−1) is shallow: no deeper state of its hole was found by a search that began in PBEsol, and a hydrogen-like model with a calculated band mass of 0.45 free-electron masses binds it by roughly 0.071 eV.", "At a charge of −1, it has 4 S at 2.41 to 2.47 Å, where Ga had 4 S at 2.29 to 2.33 Å.", "These energies put the crystal 34 meV per atom above its competing phases of other formulas, so it is taken as level with them, which narrows the chemical potentials' range or fixes them.", "With the Fermi level at the valence-band top, the formation energy is 1.98 eV at a charge of +1. By these runs that charge is never stable, and in a larger cell the defect may not keep it.", "With the Fermi level less than 1.01 eV below the conduction-band bottom its energy is below zero, so it would form until it had pushed the Fermi level back.", "The remaining notes are on the crystal's structure and ground state.", "Learned potentials relaxed some other structures of this formula and put them higher, and DFT didn't calculate them, so one may still be lower."]}, "run_times": {"this_property": ["Our DFT code, r²SCAN single point (8 atoms, 60 k-points): 22 s on 4 vCPUs (Intel Xeon).", "Our DFT code, HSE06 single point with band energies (8 atoms, 60 k-points, bands at 4 k-points): 75 s on 16 vCPUs (Intel Xeon).", "Our DFT code, r²SCAN single point with band energies (8 atoms, 5×5×5 k-mesh, bands at 4 k-points): 6 s on 4 vCPUs (AMD EPYC).", "Our DFT code, r²SCAN DFPT Γ-point phonons, permittivity and Born charges with their ground state (8 atoms, 100 k-points, further k-points of its own for the field's response): 90 s on 16 vCPUs (Intel Xeon).", "pydefect, finite-size charge corrections, 12 runs: 2 s each on 4 vCPUs (AMD EPYC), summing to 24 s.", "Its runs, timed or not, include those on the perfect crystal, and any on an element, but not those behind its hull of competing phases."]}}